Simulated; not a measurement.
{"film": "amorphous In–Zn oxide (In:Zn = 1:2)", "defect": "an added H₂ molecule", "series": "H₂ molecules in amorphous In–Zn oxide (In:Zn = 1:2), from site to site", "method": "Plane-wave PAW DFT in our DFT code, at the one k-point (¼, ¼, ¼) and at the film's own fixed lattice. r²SCAN found the structures, with the middle of a smooth cutoff at 330 eV in the searches and then at 540 eV. HSE06, DD-PBE0 and HISS are single points at those structures, at 510 eV. DD-PBE0 has 1/ε∞ = 0.249 of exact exchange, by the film's calculated ε∞, and HISS is a double range-separated hybrid. An even number of electrons was relaxed without spin, and then tested for a lower magnetic state in r²SCAN, but in the hybrids only at saddles with a narrow gap. \"HSE06, relaxed\" is no single point, but has each structure converged again in HSE06. At each charge DFT relaxed starting structures about the site, and for a full shell that stayed there a learned potential proposed more. The lowest form at the site was taken, which needn't be the lowest in the cell. Where hops were searched, it then settled, step by step, into any lower minimum that it reaches with its electrons kept, either over less than 0.2 eV or, if that minimum is no hop away, by a way no higher than its lowest hop. Values are for the settled form unless they say otherwise. Only intact H₂ was searched, and a split pair may lie lower. Its turning is treated as a harmonic vibration, which is crude in a wide void. A formation energy has the Fermi level at the conduction edge, counts O from ½O₂ and H from ½H₂ at rest, and has Kumagai and Oba's correction for a charge's images. A level (q/q′) is the Fermi level at which those charges tie. Levels are counted from the same method's conduction edge in the perfect cell, with its atoms at rest, so a negative one is in the gap and a positive one in the band. That edge is at Γ, from a 2×2×2 mesh. Electrons that spread over more than a quarter of the atoms are the band's, and give no value. Atoms' shares and charges, lengths and harmonic wavenumbers are r²SCAN's. A free energy adds the ideal gas and three modes for each atom that comes or goes, and no other change in the film's vibrations or edges. To see whether the glass itself had relaxed, each full shell's form was undone, with any missing O put back in the best of up to 25 holes. A form one hop away wasn't, and may include such a gain. It's the end of one of the lowest few hops, and others may end lower. In, Ga and Zn count as bonded to O within 2.65, 2.35 and 2.5 Å, and to H within 2.45, 2.2 and 2.25. A bond to O is broken or made if it passes that by 0.15 Å on both sides. Coordinates are in Å from the O, the vacant site, the H or the middle of two H.", "film's_making": "The film is modelled by 7 cubic, periodic and stoichiometric cells of 156 atoms, with no surface and no hydrogen of their own. A learned potential cooled each from a melt, at 10 K/ps from 1,900 to 700 K, at no pressure. 1 more of this film's cells was dropped for beginning to crystallise. r²SCAN relaxed the cells to zero pressure, though a cube keeps a shear stress of about 1 GPa, and aged them: it put a vacancy (neutral, and +2) or a proton at each O, or a hydride beside each metal atom, relaxed, undid that and relaxed again, and kept any form that was over 0.04 eV lower with no O–O or metal–metal bond. A wider search can still find lower ones. A sputtered or ALD film isn't made so, and its structure may differ.", "known_errors": "At 34 sites r²SCAN's search was repeated with twice the effort and another seed. Of their 60 forms, 49 kept their energy within 0.05 eV. Seven came out lower, by up to 0.4 eV (about 30% of r²SCAN's gap), and four higher, by up to 0.75. Forms in five compositions were relaxed again in cells eight times as large, in r²SCAN at the lower cutoff and with no new search. Some bare vacancies then gave their electrons to the band, and fell by 0.4 to 1.5 eV (30% of r²SCAN's gap or more), so the small cell can hold forms that a film wouldn't. They were all three neutral ones whose filled level lay within 0.3 eV of the conduction edge, three of 13 from there to 0.7, and seven of nine at +1 within 0.6, but none of 13 deeper forms. With electrons kept at the defect, 39 levels moved by 0.05 eV (root mean square; 4% of that gap), and 81 formation energies by 0.06, but 20 others, in which more than five atoms move over 0.5 Å, by 0.18 (15%). At the same structures, 16 r²SCAN levels differed in VASP by 0.04 eV, and 40 formation energies by 0.07 (root mean squares; 3 and 5% of the gap). From each method's conduction edge, 29 levels lay on average 0.57 eV higher in r²SCAN than in the RPA with G₀W₀'s edge, and 0.40 higher in HSE06 (19 and 14% of G₀W₀'s gap). DD-PBE0's and HISS's differed from the RPA's by 2 and 5% of it (root mean squares), though their gaps are 17% wider.", "lab_check": "We found no measured energy of H₂ in such a film, so that is unchecked. In crystalline ZnO, r²SCAN's harmonic H–H stretch was 1.4% under the one that measured lines imply.", "cell": {"atoms": "In24 Zn48 O84", "side_Å": 12.48, "film's_density_g/cm³": 6.17}, "site": "cell 5, site 106, an O that was chosen beside its cell's widest void", "cell's_gap_eV": {"r²SCAN": 0.97, "HSE06": 2.05, "DD-PBE0": 2.73, "HISS": 2.95, "HSE06, relaxed": 2.1}, "charges": [{"charge": "0", "starting_structures": "33, of which 5 went to another place or bonding", "hydrogen_is": "H₂", "hydrogen": [{"nearest_O_Å": 2.404, "other_H_Å": 0.752, "Bader_charge_e": -0.02}, {"nearest_O_Å": 2.24, "other_H_Å": 0.752, "Bader_charge_e": 0.0}], "from_the_chosen_site_Å": 2.59, "film's_change": {"furthest_move": "Zn by 0.10 Å"}, "atoms_within_3.5_Å_xyz": "H 0.12 -0.25 -0.26; H -0.12 0.25 0.26; Zn -1.95 -1.50 -0.56; Zn 1.84 -1.21 1.27; O -0.79 1.41 2.05; O 2.47 -0.72 -0.51; Zn 2.06 1.09 -1.29; O -0.44 -2.52 -0.98; O -2.62 0.52 -0.77; Zn -2.52 0.40 1.24; Zn 1.00 2.24 1.52; O 0.46 1.61 -2.37; O -1.99 -1.55 1.50; O 1.89 0.55 2.26; O 1.76 2.71 -0.18; In -1.78 1.25 -2.52; O 0.67 -2.56 2.14; O -1.26 -0.66 -3.12", "H's_wavenumbers_cm⁻¹": [4215, 582, 543, 500, 333, 294], "formation_energy_eV": {"r²SCAN": 0.17, "HSE06": 0.28, "DD-PBE0": 0.27, "HISS": 0.22, "HSE06, relaxed": 0.28}, "to_add_for_a_free_energy_eV": {"for its H, against 0.05 bar of H₂": {"100 °C": 0.6, "250 °C": 0.81, "400 °C": 1.02}}}], "note_on_the_runs": "A run of rough relaxations has up to four, with the time of all and the steps of the longest.", "run_times": ["rough r²SCAN relaxations of a search, in our DFT code, 11 runs (156 to 158 atoms): 36 to 439 s each on 8 vCPUs (AMD EPYC, Intel Xeon).", "relaxations with a learned potential, and not DFT (158 atoms): 7 s on one shared H100.", "r²SCAN relaxation and single point, in our DFT code (158 atoms): 300 s on 8 vCPUs (Intel Xeon).", "single points in HSE06, DD-PBE0, HISS, with the search for lower states, in our DFT code (158 atoms): 40 s on one H100.", "HSE06 relaxation and single point, in our DFT code (158 atoms): 21 s on one H100.", "r²SCAN force constants by finite differences, in our DFT code (158 atoms): 422 s on 8 vCPUs (Intel Xeon).", "the molecule H₂ in each method, in our DFT code (2 atoms): 80 s on one H200.", "r²SCAN relaxation and single point, in our DFT code (156 atoms): 11 s on one H200.", "single points in HSE06, DD-PBE0, HISS, with the search for lower states, in our DFT code (156 atoms): 35 s on one H200.", "HSE06 relaxation and single point, in our DFT code (156 atoms): 19 s on one H200.", "single points in r²SCAN, HSE06, DD-PBE0, HISS, with the search for lower states, in our DFT code (156 atoms): 94 s on one H200.", "single points in HSE06, with the search for lower states, in our DFT code (156 atoms): 32 s on one H200."]}